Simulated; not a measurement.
{"formula": "MgCu5Al7", "space_group": "Imm2", "property": "relaxed structure and formation energy", "method": {"name": "r²SCAN", "program": "dft", "known_error": "On alloys and other crystals with few anions or none in our tests, it missed measured formation enthalpies by 0.05 eV per atom and volumes by 1.5% on average. Its competing phases and elements may have used any of our builds. Put on one zero, their energies agreed within 0.13 meV per atom in nine of ten, but about one magnetic run in fifty ended in another state."}, "notes": ["A learned potential took the relaxation's first steps, and DFT finished it. No distortion of lower symmetry was looked for, except any that an order of spins or orbitals brings, so the crystal may be unstable against one.", "The hull is built from a list of measured and predicted phases of these elements, in the same method. Most of those were relaxed by a learned potential and then loosely by DFT, which in a few left the potential's cell as it was.", "In our tests the cohesive energies of 22 transition metals missed by 0.4 eV per atom on average, and a compound carries its elements' errors in proportion.", "The states at the Fermi level are averaged over about 0.1 eV.", "A label such as Cu1 counts that element's sites, in the structure's order.", "The formation energy is relative to hcp Mg, fcc Cu and fcc Al.", "Our list of phases has no other structure of this formula, so none was compared."], "values": {"formation_energy_eV_per_atom": -0.189, "energy_above_hull_meV_per_atom": 41, "cohesive_energy_eV_per_atom": 3.75, "band_gap_eV": 0.0, "states_at_fermi_level_per_eV_per_atom": 0.25, "unenhanced_sommerfeld_coefficient_mJ_per_K2_per_mol_of_atoms": 0.6, "density_g_per_cm3": 4.74, "volume_Å3_per_atom": 14.32, "magnetic_order": "none", "dimensions_of_bonding": 3, "is_polar": true, "nearest_neighbours_Å": {"Cu–Al": 2.48, "Cu–Cu": 2.5, "Al–Al": 2.63, "Mg–Al": 2.91}, "neighbours": {"Mg": "10 Al at 2.91 to 3.20 Å and 10 Cu (2 at 3.16, 4 at 3.28 and 4 at 3.31 Å)", "Cu1": "4 Cu at 2.54 Å, 6 Al (2 at 2.57, 2 at 2.64 and 2 at 2.69 Å) and 2 Mg at 3.16 Å [distorted icosahedron]", "Cu2": "7 Al at 2.48 to 2.68 Å, 3 Cu (1 at 2.50, 1 at 2.51 and 1 at 2.54 Å) and 2 Mg at 3.28 and 3.31 Å [distorted icosahedron]", "Al1": "9 Al at 2.63 to 3.14 Å, 4 Cu at 2.63 Å and 1 Mg at 3.04 Å", "Al2": "7 Al (1 at 2.63, 2 at 2.94 and 4 at 3.12 Å), 6 Cu (4 at 2.64 and 2 at 2.69 Å) and 1 Mg at 2.91 Å", "Al3": "4 Cu at 2.48 Å, 6 Al (2 at 2.68, 2 at 2.72 and 2 at 2.74 Å) and 2 Mg at 3.20 Å [distorted icosahedron]", "Al4": "5 Cu (2 at 2.49, 2 at 2.55 and 1 at 2.57 Å), 5 Al at 2.68 to 2.94 Å and 2 Mg at 3.06 Å", "Al5": "5 Cu (2 at 2.56, 1 at 2.64 and 2 at 2.68 Å), 8 Al at 2.67 to 3.14 Å and 1 Mg at 3.00 Å"}, "lowest_mixture_of_other_formulas": [{"formula": "CuAl2", "space_group": "Fm-3m", "share_of_atoms": 0.527, "formation_energy_eV_per_atom": -0.211, "structure_is_from": "the Materials Project"}, {"formula": "Mg2Cu6Al5", "space_group": "Pm-3", "share_of_atoms": 0.429, "formation_energy_eV_per_atom": -0.255, "structure_is_from": "the Materials Project"}, {"formula": "MgCuAl2", "space_group": "Cmcm", "share_of_atoms": 0.044, "formation_energy_eV_per_atom": -0.192, "structure_is_from": "the Materials Project"}], "energy_above_that_mixture_meV_per_atom": 41}, "structure": {"cell": {"a": 5.011, "b": 8.667, "c": 8.571}, "sites": [["Mg", "2a", 0, 0, 0], ["Cu", "2b", 0, 0.5, 0.276], ["Cu", "8e", 0.2491, 0.2537, 0.7502], ["Al", "2a", 0, 0, 0.3544], ["Al", "2a", 0, 0, 0.6607], ["Al", "2b", 0, 0.5, 0.7314], ["Al", "4d", 0, 0.2972, 0.4951], ["Al", "4d", 0, 0.3462, 0.0102]], "relaxed_in": "r²SCAN", "before_relaxation": {"source": "a calculated one from the Alexandria database", "space_group": "Imm2", "cell": {"a": 5.072, "b": 8.773, "c": 8.63}, "sites": [["Mg", "2a", 0, 0, 0], ["Cu", "2b", 0, 0.5, 0.2749], ["Cu", "8e", 0.2491, 0.2542, 0.7512], ["Al", "2a", 0, 0, 0.3561], ["Al", "2a", 0, 0, 0.6606], ["Al", "2b", 0, 0.5, 0.7328], ["Al", "4d", 0, 0.3006, 0.4959], ["Al", "4d", 0, 0.3455, 0.0108]]}}, "notes_on_the_results": {"notes": ["The relaxed crystal is itself among the listed phases, one from Alexandria.", "No lower state came from starting with parallel spins."]}, "run_times": {"relaxation_and_ground_state": ["The learned potential PET-MAD, first guess at the structure, which DFT may not use (13 atoms): 22 s on 4 vCPUs (AMD EPYC).", "r²SCAN single point, 5 runs (13 atoms): from 8 s (160 k-points, light settings) to 31 s (160 k-points, spin-polarised, light settings) on 4 vCPUs, summing to 97 s.", "r²SCAN relaxation, 2 runs (13 atoms): 45 s (500 k-points, 5 steps) and 62 s (180 k-points, 6 steps) on 4 vCPUs (Intel Xeon).", "r²SCAN single point with band energies (13 atoms, 256 k-points, bands at 228 k-points): 45 s on 4 vCPUs (Intel Xeon 6975P-C).", "Together these used 18 vCPU-minutes."]}}